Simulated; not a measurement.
{"step": "CH3CHCH* → CH2CHCH* + H*", "face": "η₂-CuAl(001)", "about": "Part of a network of reactions for the thermal atomic layer deposition of CuAl on itself. The slab was cut from the crystal at rev-vdW-DF2's lattice (a = 12.064, b = 4.085, c = 6.914 Å), and is 11.3 Å thick, with its lowest 70% of atoms held and Al and Cu outermost. That cell is monoclinic, with β = 124.9°. In rev-vdW-DF2 it had the lowest surface energy of 43 endings of 6 low-index faces that aren't polar, each in its smallest cell, at chemical potentials midway between those of the film's equilibria with its two neighbouring solids. In rev-vdW-DF2's tests of this slab with Cl, CO and an adatom, a finer k-mesh than the energies' moved an energy of adsorption by up to 0.02 eV (1.6%), a wider cell (where the site was the same) by 0.01 eV (1.1%), and more held layers by 0.05 eV (3.6%), where the percentages are of those energies' mean size. The film is taken to be this form of the crystal, though it may grow in another, or be amorphous.", "method": "Plane-wave PAW DFT in our DFT code. rev-vdW-DF2 made the structures and vibrations, from starts that learned potentials proposed, and r²SCAN+rVV10, optB88-vdW and RPBE are single points on those structures. optB88-vdW is close kin to rev-vdW-DF2, so their agreement shows little, and RPBE has no dispersion, so it binds large fragments too weakly. A star marks what is adsorbed. Each fragment is alone in its cell on a clean face, where a film that grows is crowded and rough. Energies are electronic, with no zero-point energy unless they say so. The slab is Al60Cu55, with its lowest 80 atoms held, in a cell of 1.23 nm² by 30 Å, with a dipole correction. Its k-mesh is 2×2 shifted for structures and 3×3 shifted for energies, which are extrapolated from a Gaussian smearing of 0.2 eV. Each energy had a search for lower electronic states. rev-vdW-DF2's also tested for a magnet, and the other methods have spin only where it found one. Wavenumbers are with the slab held still, so by the reduced mass the stretch of a bond to one of its atoms is too low, by up to about half where that atom is much the lighter. Reactants and products are each at their lowest found, and apart, from runs that aren't among those timed here. Atoms count as bonded within 1.22 times the sum of their covalent radii plus 0.1 Å, and hollows of different stacking aren't told apart.", "search": "The learned potential PET-MAD began 18 scans and 40 guesses with the bonds half made, and refined the lowest, which it also tried at 24 other places. Another learned potential climbed from 32 copies of the lowest tops. DFT tried 3 of the lowest paths, and a lower one may exist. Moves between sites and conformers are taken to be faster than the step. One calculator jumped between all these structures, which is the likely cause of any warning on its trajectory's energy.", "known_errors": ["Against 15 barriers of small molecules on Ru, Rh, Ir and NiAl, derived from measurements (three are those of functionals that match molecular beams, one of them RPBE), the mean absolute error was 0.41 eV (46% of the mean size) in rev-vdW-DF2, 0.50 (55%) in r²SCAN+rVV10, 0.35 (39%) in optB88-vdW and 0.16 (18%) in RPBE. On average rev-vdW-DF2 put the 7 from the gas 0.56 eV (77%) too low, the 5 splittings on the surface 0.29 eV (31%) too low and the 3 recombinations 0.28 eV (22%) too high. In rev-vdW-DF2, 29 differences between them of over 0.2 eV (0.87 on average) were 58% off, and 86% had the right sign. So rev-vdW-DF2 missed our pass mark (0.2 eV and 25%, with differences under 50% off and 85% right in sign). RPBE met it. Trends between faces are barely tested. No measured case had a halogen, a precursor or a large ligand, or was on Mo or a silicide.", "A random 162 steps were searched again on PET-MAD alone, about three times as hard and from another seed. In rev-vdW-DF2 its top was over 0.1 eV lower (about 14% of a typical barrier) in 24, and that much higher in 11. Only 10 of the lower ones were converged saddles that lead to the products, and those were at most 0.5 eV lower.", "As a test of the program alone, VASP made r²SCAN+rVV10 single points on the same structures for 1099 steps of smaller fragments without spin. Its barriers differed from our DFT code's by a mean 0.004 eV (0.6% of their mean size), and by at most 0.03."], "outcome": "The top is a saddle that was converged on DFT's forces, with a negative curvature along its mode. DFT relaxations from its two sides gave the structures before and after it. Those could stop at 0.05 eV/Å, so either may be a shelf and no true minimum.", "top_above_the_reactants_eV": {"rev-vdW-DF2": 1.09, "r²SCAN+rVV10": 1.17, "optB88-vdW": 1.11, "RPBE": 1.22, "range": "0.13 eV, 11% of their mean size (0.08 eV without RPBE)"}, "reaction_energy_eV": {"rev-vdW-DF2": -0.04, "r²SCAN+rVV10": 0.07, "optB88-vdW": -0.14, "RPBE": 0.11, "range": "0.25 eV, of values near zero (0.21 eV without RPBE)", "signs": "differ"}, "rates": {"about": "By transition-state theory, at kT/h over the highest in free energy of the top and the two sides, with no tunnelling, diffusion or count of equivalent paths. Where two fragments meet, a constant is per site, and is to be multiplied by both coverages. The adsorbate's atoms vibrate harmonically on a rigid slab, with imaginary modes and those under 50 cm⁻¹ raised to that, which understates the entropy of what is loosely bound.", "°C": [200, 300, 400], "forward": {"rev-vdW-DF2_zero_point_change_to_the_top_eV": -0.18, "rev-vdW-DF2_prefactor_over_the_top_at_300_°C_per_s": "1.4e+12", "log10_rate_constant_per_s": {"rev-vdW-DF2": [2.4, 4.1, 5.3], "r²SCAN+rVV10": [1.6, 3.4, 4.8], "optB88-vdW": [2.2, 3.9, 5.2], "RPBE": [1.1, 3.0, 4.4], "range": [1.3, 1.1, 0.9], "range_without_RPBE": [0.8, 0.7, 0.5]}}, "backward": {"rev-vdW-DF2_zero_point_change_to_the_top_eV": -0.04, "rev-vdW-DF2_prefactor_over_the_top_at_300_°C_per_s": "8.6e+12", "log10_rate_constant_per_s": {"rev-vdW-DF2": [1.3, 3.4, 4.8], "r²SCAN+rVV10": [1.6, 3.6, 5.0], "optB88-vdW": [0.0, 2.3, 3.9], "RPBE": [1.5, 3.6, 5.0], "range": [1.6, 1.3, 1.1], "range_without_RPBE": [1.6, 1.3, 1.1]}}}, "in_rev-vdW-DF2": {"apart": {"CH3CHCH*": "C to 2 Al; C to 1 Al", "CH2CHCH*": "C to 2 Al; C to 1 Al", "H*": "H to 1 Al"}, "along_the_path": {"before": {"eV_against_the_top_on_the_structures_mesh": -0.91, "parting_C5–H6_Å": 1.11, "bonded": "C to 1 Al"}, "top": {"eV_against_the_top_on_the_structures_mesh": 0.0, "parting_C5–H6_Å": 1.66, "bonded": "C to 2 Al; H to 1 Al and 1 Cu"}, "after": {"eV_against_the_top_on_the_structures_mesh": -0.78, "parting_C5–H6_Å": 2.71, "bonded": "C to 2 Al; C to 1 Al; H to 1 Cu"}}, "at_the_top": {"bonds_to_the_slab_Å": {"C1–Al(s)": [2.04, 2.24], "H6–Cu(s)": [1.78], "H6–Al(s)": [1.92]}, "own_bonds_Å": {"C1–H2": 1.11, "C1–C3": 1.42, "C3–H4": 1.1, "C3–C5": 1.39, "C5–H7": 1.09, "C5–H8": 1.1}, "bader_charge_e": -1.38, "bader_charges_e": {"C1": -1.03, "H2": -0.0, "C3": -0.01, "H4": 0.02, "C5": -0.12, "H6": -0.26, "H7": 0.04, "H8": -0.02}, "work_function_eV": {"clean": 4.09, "with_it": 3.98}, "d_band_centre_of_the_bonded_atoms_when_clean_eV": -3.45, "largest_move_of_a_slab_atom_Å": 0.59, "wavenumbers_cm-1": "868i 92 147 217 276 337 368 543 599 768 832 872 964 976 1033 1045 1231 1241 1389 1480 2922 2952 2990 3098", "structure_Å": "C1 0.00 0.00 1.71; H2 -0.63 0.85 2.04; C3 0.17 -1.00 2.70; H4 -0.57 -1.09 3.50; C5 1.10 -2.04 2.59; H6 0.37 -2.81 1.31; H7 1.14 -2.83 3.34; H8 2.05 -1.84 2.08; Al(s) 1.31 0.57 0.25; Al(s) -1.51 -0.79 0.26; Cu(s) -0.73 -3.21 -0.03; Al(s) 1.68 -3.06 -0.06"}}, "run_times": ["a search for a fragment's poses with the learned potential PET-MAD (123 atoms): 814 s on 16 vCPUs (Intel Xeon).", "a search for a step's saddles with the learned potential PET-MAD (123 atoms): 941 s on 16 vCPUs (AMD EPYC).", "rev-vdW-DF2 search for a saddle and its ends in our DFT code, with the learned potential PET-MAD choosing the steps (123 atoms): 1,308 s on 16 vCPUs (AMD EPYC).", "rev-vdW-DF2 relaxation of a slab in our DFT code (115 atoms): 109 s on 16 vCPUs (Intel Xeon).", "rev-vdW-DF2 single point on a slab in our DFT code, with a search for lower electronic states, 3 runs (115 to 123 atoms): 36 to 1,162 s each on 16 vCPUs (AMD EPYC, Intel Xeon).", "r²SCAN+rVV10 single point on a slab in our DFT code, with a search for lower electronic states, 2 runs (115 to 123 atoms): 228 to 382 s each on 16 vCPUs (AMD EPYC).", "optB88-vdW single point on a slab in our DFT code, with a search for lower electronic states, 2 runs (115 to 123 atoms): 78 to 135 s each on 16 vCPUs (AMD EPYC, Intel Xeon).", "RPBE single point on a slab in our DFT code, with a search for lower electronic states, 2 runs (115 to 123 atoms): 60 to 85 s each on 16 vCPUs (AMD EPYC).", "searches for saddles and their ends with a learned potential, and not DFT (123 atoms): 24 s on one shared H100.", "rev-vdW-DF2 force constants of an adsorbate by finite differences in our DFT code, 2 runs (123 atoms): 593 to 682 s each on 16 vCPUs (AMD EPYC, Intel Xeon)."]}